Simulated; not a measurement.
{"formula": "Mn3RhPt4", "space_group": "Cmmm", "property": "Bader charges", "method": {"name": "r²SCAN, with Bader's analysis of the density", "program": "our DFT code", "known_error": "In our tests on over 100 crystals, our DFT code's and VASP's mean charges of an element differed by 0.01 e in the median, and by about 0.3 e at most, in perchlorates, where our DFT code's match a calculation with all the electrons."}, "notes": ["A Bader charge is not an oxidation state: in a salt it's usually smaller, and in an alloy it also counts how the atoms share the space.", "Our own script averages the atoms' charges, and gives any maximum of the density on a bond between two like atoms of a non-metal or metalloid to those atoms.", "Electrons between the atoms, as in an electride, count as an atom's unless the density has a maximum there.", "The values leave out spin–orbit coupling.", "The remaining notes are on the crystal's structure and ground state.", "r²SCAN can give a metal moments that are too large, or that the real one lacks, and can choose the wrong order.", "r²SCAN's large moments on Mn made several metals' volumes over 5% too large in our tests."], "structure": {"cell": {"a": 7.619, "b": 7.837, "c": 3.917}, "sites": [["Mn", "2a", 0, 0, 0], ["Mn", "4j", 0, 0.2625, 0.5], ["Rh", "2b", 0.5, 0, 0], ["Pt", "4e", 0.25, 0.25, 0], ["Pt", "4h", 0.2407, 0, 0.5]], "relaxed_in": "r²SCAN", "starting_structure": "a calculated one from the Open Quantum Materials Database"}, "values": {"mean_charges_e": {"Mn": 0.99, "Rh": -0.12, "Pt": -0.71}, "mean_basin_volumes_Å3": {"Mn": 10.1, "Rh": 14.7, "Pt": 18.0}}, "ground_state": {"method": "r²SCAN", "program": "our DFT code", "energy_above_hull_meV_per_atom": 22, "magnetic_order": "ferrimagnetic"}, "run_times": {"this_property": ["Our DFT code, r²SCAN single point with Bader charges (8 atoms, 800 k-points, spin-polarised): 35 s on 16 vCPUs (AMD EPYC)."]}}